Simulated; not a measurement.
{"formula": "ZnScInF6", "space_group": "P312", "property": "effective masses", "method": {"name": "r²SCAN without spin–orbit coupling or phonons, as the bare bands' conductivity masses, averaged over each edge's carriers at 300 K", "program": "The DFT code and BoltzTraP2 26.3.1", "known_error": "In our tests against HSE06 with spin–orbit coupling, r²SCAN's mean masses were 8% off for the electrons of 12 semiconductors and 13% off for the holes of nine, which were mostly too light."}, "notes": ["A carrier's mass is the harmonic mean over directions.", "The distance to the next band is the least at one k-point, among the states within 0.1 eV of the edge.", "Coordinates of k are in the reciprocal axes of the conventional cell.", "The remaining notes are on the crystal's structure and ground state.", "The gap of a halide in r²SCAN is typically 25 to 35% too narrow, by our tests."], "values": {"electron_mass_mₑ": 0.72, "electron_masses_by_direction_mₑ": {"in the ab plane": 0.74, "along c": 0.69}, "electron_density_of_states_mass_mₑ": 0.69, "effective_density_of_conduction_states_at_300_K_per_cm3": 1.4e+19, "conduction_bottom_at": "A", "distance_to_the_next_conduction_band_eV": 0.54, "hole_mass_mₑ": 2.2, "hole_masses_by_direction_mₑ": {"in the ab plane": 2.4, "along c": 1.9}, "hole_density_of_states_mass_mₑ": 3.2, "effective_density_of_valence_states_at_300_K_per_cm3": 1.4e+20, "valence_top_at": "near k = (0.33, 0.33, 0.21)", "distance_to_the_next_valence_band_eV": 2.26}, "structure": {"cell": {"a": 5.464, "c": 5.86}, "sites": [["Zn", "1a", 0, 0, 0], ["Sc", "1c", "1/3", "2/3", 0], ["In", "1f", "2/3", "1/3", 0.5], ["F", "6l", 0.0497, 0.3352, 0.811]], "relaxed_in": "r²SCAN", "starting_structure": "a calculated one from the Alexandria database"}, "ground_state": {"method": "r²SCAN", "program": "dft", "energy_above_hull_meV_per_atom": 67, "magnetic_order": "none"}, "run_times": {"this_property": ["r²SCAN single point with band energies, 3 runs (9 atoms, 81 k-points): from 7 s (bands at 1 k-point) to 10 s (bands at 34 k-points) on 4 vCPUs (AMD EPYC), summing to 27 s.", "r²SCAN single point with band energies, 3 runs (9 atoms, 81 k-points): from 9 s (bands at 320 k-points) to 11 s (bands at 235 k-points) on 16 vCPUs (AMD EPYC), summing to 30 s.", "BoltzTraP2, band interpolation and Boltzmann transport (9 atoms, 2 bands, 284 irreducible k-points): 4 s on 4 vCPUs (Intel Xeon).", "Together these used 10 vCPU-minutes."]}}